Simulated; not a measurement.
{"material": "amorphous Ge₂₄Ga₁₉Te₅₇", "family": "selector and phase-change alloys", "design": {"base": "Te", "second": "Ge", "second_percent": 24, "third": "Ga", "third_percent": 19, "fourth": null, "fourth_percent": 0}, "nominal_atomic_percent": {"Ga": 19.0, "Ge": 24.0, "Te": 57.0}, "method": "One cell of this glass, which learned potentials quenched from the melt and DFT then relaxed. One cell's values scatter about the glass's. The melts were cooled under a load, which was chosen to bring six trial glasses near their measured densities. So fast a quench leaves more disorder than a real glass has, and the composition may really crystallise or unmix. The cells were relaxed in r²SCAN+rVV10 at one k-point, without spin, first by VASP and then more tightly by our DFT code, which moved this cell's atoms by up to 0.43 Å. The density, the neighbours, the spectrum and HSE06's levels are our DFT code's, of the cells as it left them. The moduli, the formation energy and any dielectric constant are VASP's, of the cells as VASP had left them. A cell counts as relaxed if no force is over 0.15 eV/Å. A learned potential proposes how the ions follow a strain or a field, and directions in which it slides are pinned. That can leave one cell's modulus a fifth too high. The moduli are Voigt's averages, an upper bound. Neighbours are counted within 0.4 Å of the sum of their covalent radii but not across four-membered rings, and their means are over the atoms. The mean bond length averages each kind of bond's median. The formation energy is from the elements' crystals and molecules, whose runs had their own cutoff and k-meshes, with no correction. The electrons' responses are plain r²SCAN's. The spectrum is our DFT code's, of independent electrons on a 2×2×2 mesh, with the empty bands raised by HSE06's shift. Tauc's line is fitted where α is 100,000 to 400,000 per cm. The index is at 1550 nm, from that spectrum alone. The index leaves out the defects' absorption, below the Tauc gap or under 0.25 eV in r²SCAN. From that cut up to the foot of the range of Tauc's fit, or to 0.2 eV above the cut if that is higher, ε₂ is capped by a curve of Tauc's form, (1 − cut/E)², which is scaled to meet the spectrum there, so that ε₂ falls to zero with no step. That shape is a choice. The cut, and the share of ε₂ that the cap keeps, are the whole glass's. A nearly gapless cell's index can be a fifth from the others'. In plain r²SCAN this cell's gap is 0.34 eV at Γ, but 0.13 eV on the spectrum's mesh, so a gap at Γ overstates its band gap.", "check_against_measurements": {"summary": "Against measurements on chalcogenide films and glasses, this method's mean error, and its root-mean-square error in a change, were: density 3% low and 4% (32 cases, and 1 with no value); Young's modulus 14% low and 20% (32 cases); index 7% high and 11% (18 cases); dielectric constant κ 4% high and 24% (8 cases, and 2 with no value); Tauc gap 22% low and 29% (27 cases). Over amorphous materials of all sorts, they were 1% high and 2% for 50 bond lengths, and 1% high and 13% for 53 coordination numbers. Between like materials the Tauc gap did no better than predicting no change. There were too few cases to judge dielectric constant κ. No formation energy or thermal conductivity was compared. The check didn't have the cap on the spectrum, or our DFT code's relaxation, spectra and levels, so the errors with those are untested.", "properties": {"density": {"bar": "met", "least_change_taken_as_resolved": "10%"}, "Young's modulus": {"bar": "missed, with an error in a change of 20%, against a bar of 13% and 44% for predicting no change", "least_change_taken_as_resolved": "22%"}, "refractive index": {"bar": "missed, with an error in a change of 11%, against a bar of 3.5% and 22% for predicting no change", "least_change_taken_as_resolved": "13%"}, "mean bond length": {"bar": "missed, with an error in a change of 2.7% among films, against a bar of 2% and 22% for predicting no change", "least_change_taken_as_resolved": "4%"}, "mean coordination number": {"bar": "missed, with an error in a change of 13% (15% among films), against a bar of 10% and 69% for predicting no change", "least_change_taken_as_resolved": "17%"}}, "failed": {"Tauc gap, between like materials": "an error in a change of 29%, against a bar of 9% and 24% for predicting no change"}}, "atoms_in_the_cell": {"Ga": 18, "Ge": 23, "Te": 55}, "density_g_per_cm3": 5.441, "youngs_modulus_gpa": null, "mean_coordination": 3.104, "mean_bond_length_angstrom": 2.695, "formation_energy_ev_per_atom": -0.104, "refractive_index": 3.964, "tauc_gap_ev": 0.677, "bulk_modulus_gpa": null, "shear_modulus_gpa": null, "hse06_gap_between_levels_at_gamma_ev": 0.516, "failures": ["It gave no response to a field. As VASP had left it, its ε∞ was very uneven or far too large, as a level in the gap can make it, and is left out."], "structure_from_the_learned_potential": {"cubic_cell_side_angstrom": 14.473, "positions_angstrom": {"Ga": [[2.605, 0.912, 6.995], [1.889, 1.732, 3.004], [10.257, 6.802, 3.188], [6.834, 13.746, 2.702], [6.495, 5.885, 2.887], [14.065, 3.178, 6.136], [3.968, 14.061, 11.186], [12.318, 6.563, 11.614], [11.117, 2.802, 10.332], [3.52, 5.805, 14.062], [4.485, 6.074, 8.629], [14.216, 11.332, 1.295], [3.52, 8.515, 5.574], [8.455, 0.56, 5.749], [13.911, 9.384, 12.319], [11.816, 11.396, 8.075], [7.497, 11.544, 11.32], [11.166, 2.565, 13.536]], "Ge": [[9.348, 13.594, 0.037], [5.767, 11.762, 14.302], [12.566, 7.522, 5.774], [9.111, 4.122, 5.018], [5.601, 10.477, 8.113], [13.523, 13.564, 11.33], [4.134, 10.364, 1.489], [12.835, 13.732, 4.425], [6.266, 7.438, 13.115], [12.576, 14.394, 1.902], [1.32, 6.435, 8.17], [12.176, 7.819, 0.566], [7.314, 10.221, 4.147], [0.638, 8.906, 8.947], [6.436, 7.82, 10.618], [1.708, 11.138, 4.032], [13.43, 0.103, 8.946], [13.229, 3.551, 2.644], [5.525, 0.268, 8.266], [9.215, 5.42, 12.19], [3.404, 2.602, 13.336], [10.32, 13.49, 4.904], [8.375, 7.938, 0.267]], "Te": [[4.111, 8.594, 9.571], [7.974, 9.707, 9.499], [13.843, 12.776, 7.125], [0.648, 2.079, 8.311], [0.608, 11.166, 10.869], [5.677, 4.876, 12.882], [4.874, 11.597, 11.764], [3.22, 5.985, 6.283], [8.993, 2.709, 12.012], [12.843, 6.307, 3.011], [12.425, 12.644, 14.376], [12.068, 2.278, 4.777], [2.034, 10.228, 6.859], [10.463, 1.526, 1.325], [13.457, 10.98, 3.803], [9.897, 6.813, 5.801], [4.74, 2.368, 7.011], [8.744, 13.779, 10.832], [2.146, 12.405, 1.46], [5.206, 11.898, 3.708], [13.102, 2.034, 11.905], [10.435, 9.187, 2.077], [0.221, 8.971, 0.336], [3.294, 13.342, 8.652], [6.994, 1.531, 3.856], [3.76, 8.339, 13.531], [4.149, 2.459, 1.645], [11.299, 8.887, 12.41], [6.103, 1.053, 10.725], [6.611, 5.105, 5.3], [7.001, 5.761, 9.098], [8.218, 10.769, 13.748], [10.746, 5.428, 9.864], [3.964, 5.212, 2.219], [9.198, 12.511, 2.631], [12.445, 8.841, 8.431], [0.356, 7.099, 11.384], [2.533, 8.563, 3.17], [7.272, 13.167, 7.222], [9.96, 11.236, 6.232], [6.438, 8.48, 2.153], [1.068, 3.991, 4.097], [2.01, 14.257, 4.72], [13.425, 5.43, 7.385], [2.136, 0.251, 12.841], [2.587, 4.814, 9.841], [1.412, 4.349, 13.735], [11.539, 5.213, 13.802], [6.108, 8.731, 6.114], [6.532, 14.321, 0.115], [8.554, 2.728, 7.302], [0.113, 1.393, 1.054], [11.144, 1.257, 8.254], [8.691, 5.265, 1.615], [11.21, 12.174, 10.61]]}}, "structure_relaxed_by_dft": {"cubic_cell_side_angstrom": 14.478, "positions_angstrom": {"Ga": [[2.548, 0.939, 6.991], [1.956, 1.879, 3.076], [10.214, 6.852, 3.268], [6.862, 13.819, 2.617], [6.624, 5.903, 2.721], [14.128, 3.213, 6.228], [4.066, 14.136, 11.09], [12.274, 6.323, 11.803], [10.958, 2.658, 10.553], [3.575, 5.794, 14.014], [4.487, 6.151, 8.616], [14.222, 11.232, 1.25], [3.5, 8.542, 5.479], [8.467, 0.522, 5.805], [13.845, 9.22, 12.212], [11.769, 11.456, 7.878], [7.485, 11.562, 11.221], [11.382, 2.452, 13.736]], "Ge": [[9.446, 13.891, 0.122], [5.767, 11.939, 14.291], [12.145, 7.181, 6.097], [9.042, 3.867, 4.917], [5.371, 10.55, 8.079], [13.486, 13.375, 11.058], [4.105, 10.349, 1.387], [12.743, 13.474, 4.339], [6.22, 7.614, 13.072], [12.825, 14.438, 1.933], [1.329, 6.375, 8.153], [11.921, 7.891, 0.548], [7.233, 10.344, 4.092], [0.85, 8.87, 8.824], [6.493, 7.906, 10.565], [1.817, 11.267, 3.902], [13.338, 0.148, 8.828], [13.279, 3.744, 2.832], [5.577, 0.279, 8.066], [9.317, 5.231, 12.987], [3.56, 2.596, 13.33], [10.274, 13.417, 4.854], [8.304, 8.248, 0.12]], "Te": [[4.083, 8.602, 9.629], [7.923, 9.782, 9.341], [13.78, 12.903, 6.913], [0.65, 2.079, 8.424], [0.587, 11.006, 10.732], [5.781, 5.013, 12.801], [4.892, 11.674, 11.704], [3.244, 6.035, 6.27], [9.042, 2.507, 12.504], [12.872, 6.547, 3.559], [12.498, 12.709, 14.441], [12.197, 2.227, 4.856], [2.144, 10.271, 6.904], [10.656, 1.513, 1.603], [13.516, 10.876, 3.78], [9.499, 6.591, 5.874], [4.659, 2.429, 6.941], [8.679, 13.814, 10.676], [2.081, 12.406, 1.333], [5.153, 12.002, 3.565], [13.066, 1.709, 11.906], [10.345, 9.272, 2.238], [0.028, 8.846, 0.284], [3.326, 13.405, 8.582], [7.076, 1.548, 3.892], [3.648, 8.331, 13.489], [4.217, 2.449, 1.705], [11.214, 8.746, 12.474], [6.227, 1.092, 10.527], [6.683, 5.226, 5.201], [6.979, 5.799, 9.063], [8.239, 10.9, 13.715], [10.494, 5.277, 10.23], [4.083, 5.224, 2.16], [9.2, 12.55, 2.539], [12.638, 8.916, 8.196], [0.257, 6.923, 11.368], [2.515, 8.621, 3.088], [7.261, 13.036, 7.094], [9.948, 11.071, 6.07], [6.44, 8.506, 2.118], [1.138, 4.122, 4.227], [1.904, 14.353, 4.695], [13.363, 5.334, 7.661], [2.227, 0.353, 12.712], [2.605, 4.794, 9.794], [1.505, 4.29, 13.681], [11.997, 5.0, 14.127], [6.058, 8.854, 6.072], [6.634, 0.038, 0.072], [8.473, 2.728, 7.343], [0.163, 1.655, 1.134], [11.0, 1.32, 8.31], [8.878, 5.122, 1.683], [11.173, 12.071, 10.431]]}}, "structure_as_vasp_had_left_it": {"cubic_cell_side_angstrom": 14.478, "positions_angstrom": {"Ga": [[2.508, 0.924, 6.964], [1.962, 1.882, 3.022], [10.25, 6.873, 3.295], [6.829, 13.811, 2.675], [6.624, 5.919, 2.785], [14.08, 3.276, 6.166], [4.029, 14.115, 11.078], [12.308, 6.287, 11.75], [10.959, 2.647, 10.492], [3.584, 5.79, 14.004], [4.475, 6.141, 8.641], [14.229, 11.231, 1.257], [3.481, 8.533, 5.55], [8.448, 0.596, 5.786], [13.799, 9.198, 12.229], [11.778, 11.429, 7.954], [7.488, 11.573, 11.229], [11.355, 2.38, 13.685]], "Ge": [[9.423, 13.799, 0.145], [5.771, 11.904, 14.299], [12.387, 7.523, 5.989], [9.058, 4.103, 5.026], [5.435, 10.547, 8.135], [13.505, 13.402, 11.062], [4.139, 10.319, 1.451], [12.733, 13.445, 4.345], [6.264, 7.572, 13.099], [12.814, 14.434, 1.929], [1.314, 6.362, 8.154], [12.068, 7.769, 0.675], [7.224, 10.366, 4.191], [0.761, 8.825, 8.893], [6.479, 7.903, 10.584], [1.788, 11.238, 3.946], [13.328, 0.146, 8.801], [13.266, 3.732, 2.753], [5.532, 0.28, 8.068], [9.352, 5.23, 12.863], [3.552, 2.584, 13.297], [10.264, 13.422, 4.894], [8.394, 8.233, 0.177]], "Te": [[4.06, 8.605, 9.643], [7.943, 9.777, 9.363], [13.788, 12.856, 6.922], [0.6, 2.108, 8.349], [0.579, 10.985, 10.774], [5.771, 4.978, 12.772], [4.889, 11.66, 11.701], [3.228, 6.005, 6.288], [9.031, 2.508, 12.432], [12.901, 6.475, 3.23], [12.488, 12.683, 14.441], [12.121, 2.314, 4.812], [2.004, 10.211, 6.909], [10.632, 1.495, 1.572], [13.475, 10.856, 3.774], [9.759, 6.789, 5.915], [4.626, 2.408, 6.913], [8.674, 13.831, 10.686], [2.091, 12.396, 1.38], [5.118, 11.995, 3.644], [13.076, 1.72, 11.847], [10.415, 9.269, 2.171], [0.078, 8.838, 0.277], [3.29, 13.375, 8.557], [7.118, 1.601, 3.827], [3.696, 8.34, 13.524], [4.236, 2.454, 1.66], [11.191, 8.632, 12.477], [6.176, 1.094, 10.528], [6.558, 5.146, 5.211], [6.986, 5.825, 9.04], [8.254, 10.896, 13.71], [10.525, 5.269, 10.156], [4.089, 5.24, 2.133], [9.172, 12.512, 2.598], [12.517, 8.903, 8.439], [0.303, 6.921, 11.409], [2.525, 8.603, 3.139], [7.26, 13.089, 7.091], [9.961, 11.075, 6.128], [6.505, 8.541, 2.165], [1.116, 4.133, 4.156], [1.886, 14.355, 4.647], [13.348, 5.432, 7.553], [2.217, 0.307, 12.749], [2.584, 4.763, 9.799], [1.494, 4.291, 13.67], [11.997, 4.926, 14.037], [6.053, 8.815, 6.135], [6.623, 0.002, 0.109], [8.488, 2.784, 7.367], [0.161, 1.644, 1.064], [10.968, 1.296, 8.249], [8.88, 5.2, 1.69], [11.163, 12.117, 10.494]]}}, "notes_on_the_results": {"why_null": "Values of youngs_modulus_gpa, bulk_modulus_gpa and shear_modulus_gpa that aren't known to be sound are left out."}, "run_times": ["melt and quench on a learned NEP in LAMMPS, and an anneal on PET-MAD-S 1.6, 6 runs (96 to 104 atoms): 678 to 1,009 s each on 4 vCPUs (AMD EPYC, Intel Xeon).", "r²SCAN+rVV10 relaxation in our DFT code, 6 runs (96 to 104 atoms): 49 to 156 s each on 8 vCPUs (AMD EPYC).", "r²SCAN optical spectrum and HSE06 levels in our DFT code, 6 runs (96 to 104 atoms): 109 to 362 s each on 16 vCPUs (AMD EPYC, Intel Xeon)."]}